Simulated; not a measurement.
{"formula": "Ag2Al2TeSe3", "space_group": "C2", "property": "band gap", "method": {"name": "HSE06, without phonons or spin–orbit coupling, but for the values that name the coupling", "program": "dft", "known_error": "In our tests on 80 compounds of Cu or Ag, HSE06 missed the measured gap by 0.35 eV on average, and was usually too narrow."}, "notes": ["The change that spin–orbit coupling makes to the gap is from HSE06 made self-consistent with it."], "values": {"band_gap_eV": 2.2, "gap_type": "direct", "valence_top_at": "Γ", "conduction_bottom_at": "Γ", "least_direct_gap_eV": 2.2, "band_gap_with_spin_orbit_eV": 2.11, "least_direct_gap_with_spin_orbit_eV": 2.11}, "structure": {"cell": {"a": 12.585, "b": 6.009, "c": 6.137, "beta": 117.71}, "sites": [["Ag", "4c", 0.1334, 0, 0.872], ["Al", "4c", 0.1289, 0.5242, 0.3889], ["Te", "2a", 0, 0.2872, 0], ["Se", "2b", 0, 0.7358, 0.5], ["Se", "4c", 0.2499, 0.2696, 0.711]], "relaxed_in": "r²SCAN+rVV10", "starting_structure": "a calculated one from the Open Quantum Materials Database"}, "ground_state": {"method": "r²SCAN+rVV10", "program": "dft", "energy_above_hull_meV_per_atom": 29, "band_gap_eV": 1.68, "band_gap_with_spin_orbit_eV": 1.62, "magnetic_order": "none"}, "run_times": {"this_property": ["HSE06 single point with band energies (8 atoms, 50 k-points, bands at 3 k-points): 62 s on 16 vCPUs (AMD EPYC).", "HSE06 single point (8 atoms, 16 k-points): 13 s on 16 vCPUs (AMD EPYC).", "HSE06+SOC single point (8 atoms, 16 k-points): 57 s on 16 vCPUs (AMD EPYC).", "Together these used 35 vCPU-minutes."]}}